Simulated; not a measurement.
{"formula": "Cs4PbU3S12", "space_group": "Im-3m", "property": "refractive index and optical absorption", "method": {"name": "r²SCAN with spin–orbit coupling, by independent particles, with the shift that would give HSE06's gap without the coupling, and without excitons, local fields or phonons", "program": "dft", "known_error": "In our tests it missed 15 measured gaps of compounds of Tl, Pb or Bi by 0.4 eV on average, mostly too low, and eight refractive indices were 4% too high."}, "notes": ["Each transition is smeared by 0.1 eV, which limits how well an onset is placed.", "The remaining notes are on the crystal's structure and ground state.", "The ground state's two gaps alone don't show whether spin–orbit coupling has inverted the bands.", "Without spin–orbit coupling, the gap in r²SCAN+rVV10 of a compound of Pb, Bi or Po can be far wider than the real one, as it is in PbTe and Bi₂Te₃.", "With spin–orbit coupling a gap in r²SCAN+rVV10 is usually too narrow, unless the bands are inverted, so it needn't be nearer the real one than the gap without."], "caution": "Some of these results are doubtful; see the notes after them.", "values": {"refractive_index_at_long_wavelengths": 3.2, "electronic_permittivity": 10.3, "refractive_index_at_589_nm": 2.85, "abbe_number": null, "onset_of_direct_absorption_at_1_per_μm_eV": 0.96, "onset_above_band_gap_eV": 0.01, "onset_of_direct_absorption_at_10_per_μm_eV": 1.08, "direct_absorption_at_589_nm_per_μm": 25, "efficiency_of_an_ideal_solar_cell_0.5_μm_thick_by_direct_absorption_percent": 30.8}, "structure": {"cell": {"a": 10.493}, "sites": [["Cs", "8c", 0.25, 0.25, 0.25], ["Pb", "2a", 0, 0, 0], ["U", "6b", 0, 0.5, 0.5], ["S", "12d", 0.25, 0, 0.5], ["S", "12e", 0.2687, 0, 0]], "relaxed_in": "r²SCAN+rVV10", "starting_structure": "a calculated one from the Alexandria database"}, "ground_state": {"method": "r²SCAN+rVV10", "program": "dft", "energy_above_hull_meV_per_atom": 28, "magnetic_order": "none"}, "notes_on_the_results": {"notes": ["Every transition is moved up by 0.56 eV, which without the coupling would make the least direct gap 1.28 eV, as in HSE06. The coupling narrows r²SCAN's least direct gap by 0.32 eV, to 0.40 eV, which the shift makes 0.96 eV. It narrows r²SCAN's band gap by 0.33 eV, and the same change turns the 1.28 eV in HSE06 into 0.95 eV. The calculated cell is nearly 4 copies of a smaller one, whose bands it folds together, so the least direct gap here may be an indirect gap of that smaller cell.", "Up to 8 eV, the mean ε₂, smoothed by 0.1 eV, has peaks of 7.7 at 1.2 eV, 7.2 at 2.0 eV, 5.9 at 4.8 eV and 5.2 at 5.8 eV.", "Light of 589 nm lies above the direct gap, so the index there is the real part of a complex one, which we haven't tested and which can change fast with the wavelength. The index doesn't rise from 656 nm to 486, where it is 3.22 and 2.64, so it has no Abbe number.", "Sunlight (AM1.5G) offers 50.8 mA/cm² above the band gap of 0.95 eV, of which a film 500 nm thick on a mirror, with no reflection at its front, absorbs 50.3. With only the radiative loss of a perfect absorber with that gap, a film's efficiency would be 30.8%. That is as uncertain as the absorption near the edge.", "Without the coupling, by the same functional and shift, absorption would reach 1 per μm at 1.28 eV, which is at its band gap of 1.28 eV; at 589 nm the absorption would be 30 per μm and the index 2.85; a film's efficiency would be 32.9%.", "With an empty 5f shell, the real absorption can begin far under HSE06's gap. UO₃'s begins about 1 eV under it (Wei et al., Chem. Sci. 16, 6744, 2025), and uranyl salts absorb from 2.5 eV (Skrodzki et al., Sci. Rep. 8, 11629, 2018), though our HSE06 gives UO₂F₂ a gap of 5.0 eV. The shift exceeds the unshifted direct gap with the coupling, so the strength of the absorption near the edge is uncertain. r²SCAN misplaces the f levels of uranium, so the transitions from or to them are unreliable.", "HSE06's own gap with the coupling is 0.82 eV, where this spectrum takes 0.95."]}, "run_times": {"this_property": ["r²SCAN single point, 2 runs (20 atoms): 10 s (3×3×3 k-mesh) and 32 s (4×4×4 k-mesh) on 4 vCPUs (Intel Xeon).", "r²SCAN single point with band energies (20 atoms, 4×4×4 k-mesh, bands at 19 k-points): 6 s on 16 vCPUs (AMD EPYC).", "r²SCAN single point with band energies (20 atoms, 4×4×4 k-mesh, bands at 4 k-points): 19 s on 4 vCPUs (Intel Xeon).", "HSE06 single point with band energies (20 atoms, 3×3×3 k-mesh, bands at 4 k-points): 83 s on 16 vCPUs (AMD EPYC).", "r²SCAN+SOC single point with band energies (20 atoms, 3×3×3 k-mesh, with a search for the band edges over many further k-points): 20 s on 16 vCPUs (Intel Xeon).", "r²SCAN+SOC ground state and band symmetries (20 atoms, 4×4×4 k-mesh): 2.5 min on 16 vCPUs (Intel Xeon).", "r²SCAN+SOC single point with independent-particle optics (20 atoms, 4×4×4 k-mesh, 16×16×16 k-mesh for the optics, 276 empty bands): 81 min on 32 vCPUs (Intel Xeon).", "r²SCAN single point with independent-particle optics (20 atoms, 4×4×4 k-mesh, 16×16×16 k-mesh for the optics, 220 bands): 95 s on 16 vCPUs (Intel Xeon).", "r²SCAN single point with independent-particle optics (20 atoms, 4×4×4 k-mesh, 220 bands, k·p interpolation between the k-points): 3.2 min on 4 vCPUs (Intel Xeon).", "Together these used 45 vCPU-hours."]}}